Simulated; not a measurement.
{"formula": "Ca3Mg9Rh2", "space_group": "Immm", "property": "electric field gradients and quadrupole couplings", "method": {"name": "r²SCAN", "program": "dft", "known_error": "In our tests on 74 crystals, 83 quadrupole couplings of various elements lay typically 10% from the measured ones, and within 25% four times in five, though small ones can be far off."}, "notes": ["The gradients are for atoms at rest. Vzz is the tensor's principal value of largest size. A coupling is the size of eQVzz/h, for the isotope's tabulated quadrupole moment Q (Stone, IAEA, INDC(NDS)-0833, 2021). A site's number counts its element's sites in the structure's order."], "caution": "Some of these results are doubtful; see the notes after them.", "structure": {"cell": {"a": 4.851, "b": 10.953, "c": 12.441}, "sites": [["Ca", "2a", 0, 0, 0], ["Ca", "4i", 0, 0, 0.3092], ["Mg", "2d", 0.5, 0, 0.5], ["Mg", "8l", 0, 0.2845, 0.1217], ["Mg", "8l", 0, 0.3554, 0.369], ["Rh", "4h", 0, 0.1594, 0.5]], "relaxed_in": "r²SCAN", "starting_structure": "a calculated one from the Alexandria database"}, "values": {"sites": {"Ca1": {"Vzz_1e21_V_per_m2": 1.53, "asymmetry": 0.96, "isotope": "43Ca", "quadrupole_coupling_size_MHz": 1.51, "highest_NQR_line_MHz": 0.291}, "Ca2": {"Vzz_1e21_V_per_m2": -1.96, "asymmetry": 0.47, "isotope": "43Ca", "quadrupole_coupling_size_MHz": 1.93, "highest_NQR_line_MHz": 0.404}, "Mg1": {"Vzz_1e21_V_per_m2": 1.81, "asymmetry": 0.67, "Vzz_axis": "along c", "isotope": "25Mg", "quadrupole_coupling_size_MHz": 8.71, "highest_NQR_line_MHz": 2.43}, "Mg2": {"Vzz_1e21_V_per_m2": 1.32, "asymmetry": 0.88, "Vzz_axis": "at 77° to its shortest bond (to Mg)", "isotope": "25Mg", "quadrupole_coupling_size_MHz": 6.33, "highest_NQR_line_MHz": 1.71}, "Mg3": {"Vzz_1e21_V_per_m2": -1.3, "asymmetry": 0.56, "Vzz_axis": "towards a neighbouring Rh", "isotope": "25Mg", "quadrupole_coupling_size_MHz": 6.23, "highest_NQR_line_MHz": 1.77}, "Rh": {"Vzz_1e21_V_per_m2": -3.98, "asymmetry": 0.93}}}, "ground_state": {"method": "r²SCAN", "program": "dft", "energy_above_hull_meV_per_atom": 114, "magnetic_order": "none"}, "notes_on_the_results": {"notes": ["At Ca1, Ca2 and Rh, a coarser mesh of k-points may change the gradient by up to a quarter, or by 0.04 × 10²¹ V/m² where it is small.", "Where the asymmetry is near 1, Vzz's sign and axis say little."]}, "run_times": {"this_property": ["r²SCAN single point with electric field gradients, 2 runs (14 atoms): 15 s (320 k-points) and 35 s (640 k-points) on 16 vCPUs (Intel Xeon)."]}}